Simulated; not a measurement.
{"formula": "Cd3ZnO4", "space_group": "Pmn2_1", "property": "point defect", "of": {"defect": "Cd on Zn's site"}, "method": {"name": "HSE06 supercell at one k-point, with the atoms held where r²SCAN left them after a search in PBEsol, and corrected for its size", "program": "VASP 6.6.1, with our DFT code for the band gap and the permittivities, and pydefect 0.10.1 for the correction"}, "notes": ["Charges from +2 to −2 were calculated, in a supercell of 64 atoms whose images lie 10.9 Å apart. There, at one mean-value k-point, away from Γ, VASP relaxed 17 defect structures with PBEsol, and then, with r²SCAN, the best at each charge that the defect held. A relaxation stops, often at its first step in the second functional, once it is predicted to gain under 4 meV more in the first or 8 meV in the second, and that gain is counted. One that runs out of steps may have up to 50 meV left. The size correction (after Kumagai and Oba) uses a static permittivity of 10.8 to 11.8 by axis, from our DFT code's perturbation theory with r²SCAN. That functional gives this crystal a direct gap of only 0.27 eV, so the permittivity is a rough one, from a coarse k-mesh that avoids the points of high symmetry.", "VASP then ran HSE06 on one of the defect's structures and on the perfect cell, with the atoms held. Those are the states that were stable in r²SCAN or might become so, and the hybrid hasn't tested any other charge. The valence-band top is the perfect cell's highest level, moved by r²SCAN's step from its k-point to the true top, and the gap of 1.3 eV is HSE06's by our DFT code.", "An electron that might trap itself beside it wasn't sought. Only the nearest neighbours are listed, so longer bonds may be left out.", "The remaining notes are on the crystal's structure and ground state.", "The gap of an oxide of Zn, Cd, In or tetravalent Sn in r²SCAN is often half the real one."], "values": {"host_band_gap_eV": 1.3, "stable_charges": [0], "transition_levels": []}, "structure": {"cell": {"a": 7.052, "b": 6.117, "c": 5.57}, "sites": [["Cd", "2a", 0, 0.1581, 0], ["Cd", "4b", 0.2477, 0.3307, 0.498], ["Zn", "2a", 0, 0.8292, 0.4963], ["O", "2a", 0, 0.1361, 0.6028], ["O", "2a", 0, 0.8259, 0.1433], ["O", "4b", 0.233, 0.6771, 0.6003]], "relaxed_in": "r²SCAN", "starting_structure": "a calculated one from the Alexandria database"}, "ground_state": {"method": "r²SCAN", "program": "our DFT code", "energy_above_hull_meV_per_atom": 62, "magnetic_order": "none"}, "notes_on_the_results": {"notes": ["The defect is neutral at every Fermi level, with no level found in the gap. No positive state was found to be stable in the gap. No negative state was found to be stable in the gap.", "Counting from the valence-band top, the study from r²SCAN's energies, in the same gap, has no level in the gap.", "At a charge of 0, it has 4 O at 2.17 Å, where Zn had 4 O at 1.97 Å."], "on_the_method": {"known_error": "This sort of defect wasn't checked systematically, but donors' levels deeper than 0.1 eV were 0.3 eV from measured ones on average, and anion vacancies' 0.5 eV."}}, "run_times": {"this_property": ["Our DFT code, r²SCAN single point (16 atoms, 48 k-points): 9 s on 4 vCPUs (AMD EPYC 9R45).", "Our DFT code, HSE06 single point (16 atoms, 64 k-points): 3.6 min on 16 vCPUs (AMD EPYC 7R43).", "Our DFT code, r²SCAN single point with band energies (16 atoms, 72 k-points, bands at 4 k-points): 23 s on 4 vCPUs (Intel Xeon 6975P-C).", "Our DFT code, r²SCAN DFPT permittivity and Born charges with their ground state (16 atoms, 36 k-points): 8.4 min on 4 vCPUs (AMD EPYC 9R45).", "Our DFT code, r²SCAN DFPT Γ-point phonons with their ground state (16 atoms, 36 k-points): 23 min on 16 vCPUs (AMD EPYC).", "pydefect, finite-size charge corrections, 14 runs: 2 to 3 s each on 4 vCPUs (AMD EPYC), summing to 32 s.", "Its runs, timed or not, include those on the perfect crystal, and the semilocal search for the defect's structures."]}}